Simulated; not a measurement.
{"formula": "CaMoO4", "space_group": "I4_1/a", "property": "the bulk modulus, at the volume where the RPA's energy is least", "method": {"name": "the RPA on the bulk modulus, starting from the crystal as relaxed in r²SCAN", "program": "VASP 6.6.1; our DFT code", "by_quantity": ["bulk modulus: RPA"], "in_general": "Exact exchange plus correlation in the random-phase approximation (RPA), on r²SCAN's orbitals, at five volumes, without vibrations. The ground state's own method gives the curve's shape. Against measurements listed by Goldzak et al. (2022) and Levämäki et al. (2014), it missed on average by 2% for seven simple insulators, 4% for ten nonmagnetic transition metals and 7% for five soft metals. r²SCAN missed by 3, 8 and 6%. VASP gives the exchange and correlation energies, or our DFT code for a soft metal, and in a check the other repeats them. Our own scripts choose the cells, combine and extrapolate the runs, and fit the curve.", "caveats": ["The error is judged from the energies' scatter and their changes with the settings, and from the error of the volume, on which a modulus depends steeply. It leaves out the RPA's own error."]}, "notes": ["VASP calculated the energy by the RPA, with exact exchange, on r²SCAN's orbitals, at 10.60, 11.72, 12.95, 14.31 and 15.82 Å³ per atom. The cell's shape changes as it does under a slight pressure in r²SCAN. At each volume, r²SCAN relaxed the atoms.", "The error is judged from the energies' scatter and their changes with the settings, and from the error of the volume, on which a modulus depends steeply. It leaves out the RPA's own error. The calculations went as far as 27 k-points."], "structure": {"origin_choice": 2, "cell": {"a": 5.226, "c": 11.383}, "sites": [["Ca", "4a", 0, 0.25, 0.125], ["Mo", "4b", 0, 0.25, 0.625], ["O", "16f", 0.1506, 0.0075, 0.7097]], "relaxed_in": "r²SCAN", "starting_structure": "a measured one from the Crystallography Open Database"}, "values": {"bulk_modulus_by_the_RPA_in_GPa": 79}, "notes_on_the_results": {"notes": ["Bulk modulus by the RPA: 79 ± 7 GPa, at zero pressure and without vibrations. That is at 12.97 Å³ per atom, where its energy is least.", "From the same cells r²SCAN gives 84 GPa, at its own 12.95 Å³ per atom. The two methods' own moduli differ by no more than the error, so this doesn't settle which is the larger.", "At those volumes the RPA's energy lies 158, 38, 0, 27 and 105 meV per atom above the lowest of them, and r²SCAN's figures are 164, 37, 0, 31 and 111.", "r²SCAN's curve is scaled and tilted to fit the RPA's energies, which scatter about it by 1.6 meV per atom. The symmetry is kept, so nothing here tests whether the crystal is stable."], "on_the_method": {"uncertainty_of_the_calculation": {"bulk modulus": "6.6 GPa"}}}, "run_times": {"this_calculation": ["Our DFT code, r²SCAN relaxation in a fixed cell, 7 runs (12 atoms, 245 k-points): from 7 s (2 steps) to 29 s (5 steps) on 16 vCPUs, summing to 96 s."]}}